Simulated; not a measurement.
{"formula": "Zr2Ga2Al", "space_group": "C2/m", "property": "optical response and colour of a metal", "method": {"name": "r²SCAN", "program": "dft", "known_error": "In our tests on 21 metals, its reflectance near 633 nm missed the measured one by 4 percentage points in the median, but by 19 to 28 in copper, TiN and AuAl₂, and in an earlier test by 38 in VN."}, "notes": ["The spectrum is that of independent particles, without local fields or spin–orbit coupling. The free electrons' damping isn't calculated, but taken as 0.1 eV. The transitions between bands are smeared by 0.1 eV, and their lifetimes, which would smooth peaks and dips, are left out.", "A reflectance is a flat surface's at normal incidence, and the colour is that of its mirror reflection in daylight. They and ε are means over polarisations. The film is free-standing and has that mean ε, and the sunlight is AM1.5G. The sphere is far smaller than the wavelength, and a value for a range is a mean over photon energy.", "The lowest plasmon is taken as the first energy at which ε₁ rises through zero with an ε₂ under 2, or under 5 if that zero is sharp. The strongest peak of energy loss can lie far higher. Over 8 eV ε₁ often grazes zero, so the plasmon can be many eV wide, and another zero could have counted. Its energy hasn't been tested against measurement."], "caution": "The crystal's structure or ground state is in some doubt; see the notes after the results.", "values": {"unscreened_plasma_energy_of_free_electrons_eV": 3.2, "least_unscreened_plasma_energy_over_polarisations_eV": 2.48, "polarisation_of_plasmon_and_onset": "in the direction in which the crystal conducts best", "lowest_plasmon_eV": 15.94, "interband_onset_eV": null, "reflectance_percent": {"450 nm": 48, "550 nm": 49, "633 nm": 52, "650 nm": 52}, "permittivity_at_633_nm": {"ε1": 3.1, "ε2": 21}, "interband_ε2": {"0.5 eV": 52, "0.75 eV": 32, "1 eV": 25, "1.25 eV": 23, "1.5 eV": 24, "2 eV": 20, "3 eV": 16, "5 eV": 12}, "colour_CIELAB": {"L*": 76, "a*": 1, "b*": 2, "C*": 2}, "sunlight_absorbed_by_an_opaque_piece_percent": 47, "daylight_through_a_10_nm_film_percent": 24, "width_of_hyperbolic_range_eV": 0.0, "absorption_of_a_small_sphere_in_water_um2_per_um3": {"400 to 700 nm": 13, "700 to 1350 nm": 5.1}, "mean_interband_ε2_from_800_to_2500_nm": 29}, "structure": {"cell": {"a": 10.382, "b": 3.971, "c": 9.883, "beta": 116.11}, "sites": [["Zr", "4i", 0.0114, 0, 0.18], ["Zr", "4i", 0.1913, 0, 0.6097], ["Ga", "4i", 0.3639, 0, 0.9392], ["Ga", "4i", 0.4621, 0, 0.6033], ["Al", "4i", 0.2923, 0, 0.1681]], "relaxed_in": "r²SCAN", "starting_structure": "a calculated one from the Alexandria database"}, "ground_state": {"method": "r²SCAN", "program": "dft", "energy_above_hull_meV_per_atom": 19, "magnetic_order": "none"}, "notes_on_the_results": {"notes": ["The free electrons' plasma energy is 3.20 eV (4.0 nearly perpendicular to the ab plane, 2.9 at 9° from a and 2.5 along b). The plasmon is given for light polarised in the direction in which the crystal conducts best. That polarisation's ε₁ first rises through zero at 1.13 eV, but with an ε₂ of 20 that is too damped to count as a plasmon. The lowest zero that is sharp, or has little loss, is the plasmon at 15.94 eV.", "For light polarised in the direction in which the crystal conducts best, the ε₂ of the transitions between bands is already over 1 at 0.3 eV, the lowest energy that is looked at, so no onset is given. A clear window, in which it stays under 1 just above the plasmon, is looked for only where the plasmon lies under 5 eV.", "At 633 nm, depending on the polarisation, the reflectance runs from 46 to 55%, a contrast of 8 points by the unrounded values.", "The absorption of a small sphere of it in water has no strong, clear peak between 0.5 and 5 eV, but rises to 41 μm² per μm³ by 5 eV. The sphere's plasmon needs ε₁ near −3.5 and a small ε₂.", "From 2.69 eV to 4.60 eV, ε₁ is negative for one polarisation and positive for another, and that is the widest of several such stretches. But to count as hyperbolic it has to be larger in size than ε₂ in both, and no such range is 0.05 eV wide. Within that stretch it comes nearest at 3.08 eV, where ε is −2.2 + 15i nearly perpendicular to the bc plane and 5.4 + 16i at 9° from c.", "The remaining notes are on the crystal's structure and ground state.", "The crystal lies 19 meV per atom above another structure of this formula, one built by analogy with a form of Hf₂Ga₂Al, in space group Fdd2."]}, "run_times": {"this_property": ["r²SCAN single point with independent-particle optics (10 atoms, 384 k-points, 192-point k-mesh for the optics, 128 bands, k·p interpolation between the k-points): 30 s on 16 vCPUs (AMD EPYC)."]}}